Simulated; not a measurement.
{"formula": "YbFe2O4", "space_group": "C2/m", "property": "sound speeds, the Debye temperature, and rough estimates of the thermal conductivity", "method": {"name": "Christoffel's equation for sound, starting from the crystal as relaxed in r²SCAN+U (U = 2.5 eV on Fe)", "program": "dft", "in_general": "The elastic constants, from strained cells in the ground state's own method, give the speeds and the Debye temperature. Cahill's model gives the conductivity of a glass, and Slack's formula a rough one for the crystal, with no scattering calculated and the anharmonicity guessed from Poisson's ratio. In our test on 51 measured crystals, with r²SCAN's elastic constants, Slack's was typically off by a factor of 2.6, either way. The ground state's own program gives the stresses. Our own scripts fit the elastic constants to them, and apply the published formulas."}, "values": {"longitudinal_sound_speed_of_a_polycrystal_in_km/s": null, "shear_sound_speed_of_a_polycrystal_in_km/s": null, "Debye_mean_of_the_sound_speeds_in_km/s": null, "highest_sound_speed_in_any_direction_in_km/s": null, "lowest_sound_speed_in_any_direction_in_km/s": null, "acoustic_impedance_of_a_polycrystal_in_MRayl": null, "Debye_temperature_from_the_elastic_constants_in_K": null, "least_lattice_thermal_conductivity_at_300_K_by_Cahill's_model_in_W/(m_K)": null, "lattice_thermal_conductivity_at_300_K_by_Slack's_formula_in_W/(m_K)": null}, "structure": {"cell": {"a": 16.828, "b": 3.456, "c": 6.025, "beta": 96.27}, "sites": [["Yb", "2a", 0, 0, 0], ["Yb", "2d", 0, 0.5, 0.5], ["Fe", "4i", 0.1782, 0, 0.3903], ["Fe", "4i", 0.3217, 0, 0.104], ["O", "4i", 0.0641, 0, 0.353], ["O", "4i", 0.1965, 0, 0.0833], ["O", "4i", 0.308, 0, 0.4518], ["O", "4i", 0.4371, 0, 0.1489]], "relaxed_in": "r²SCAN+U (U = 2.5 eV on Fe)", "starting_structure": "a measured one from the Crystallography Open Database"}, "notes_on_the_results": {"notes": ["Sound, from the elastic constants by the DFT code's r²SCAN+U: not settled. The energy jumps in a strained cell, as it does where the electrons end in another state, so the stresses give no reliable elastic constants."]}, "run_times": {"this_calculation": ["r²SCAN+U relaxation in a fixed cell for the elastic constants, with its SCF unconverged, 6 runs (14 atoms, 1,568 k-points, spin-polarised): 6.5 to 56 min each on 16 vCPUs, summing to 1.7 h.", "r²SCAN+U relaxation in a fixed cell for the elastic constants, with its SCF unconverged, 4 runs (14 atoms, 1,568 k-points, spin-polarised): 7.5 to 8.8 min each on 32 vCPUs (AMD EPYC), summing to 32 min.", "r²SCAN+U relaxation in a fixed cell for the elastic constants, 5 runs (14 atoms, 1,568 k-points, spin-polarised): from 23 min to 41 min (both of those: 6 steps) on 16 vCPUs, summing to 2.7 h.", "r²SCAN+U relaxation in a fixed cell for the elastic constants, 4 runs (14 atoms, 1,568 k-points, spin-polarised): from 32 min (6 steps) to 46 min (8 steps) on 32 vCPUs (AMD EPYC), summing to 2.4 h.", "Together these used 166 vCPU-hours."]}}